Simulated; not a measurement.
{"material": "amorphous Ge₂₆Se₅₂S₂₂", "nominal_atomic_percent": {"Ge": 26.0, "S": 22.0, "Se": 52.0}, "how_its_cells_were_made": "A learned potential (a NEP) cooled 6 melts of about 100 atoms (starting temperature 1200 K) at 0.7 K/ps, under 0.3 GPa, and another, PET-MAD, annealed them. VASP, in r²SCAN+rVV10 without spin, then relaxed each glass's atoms and volume at 0 K. The melts were cooled under a load, which was chosen to bring six trial glasses near their measured densities. So fast a quench leaves more disorder than a real glass has, and the composition may really crystallise or unmix.", "cell": "Number 3 of 6. One cell's values scatter about the glass's.", "atoms_in_the_cell": {"Ge": 26, "S": 22, "Se": 52}, "structure": {"method": "A learned potential's quench, last relaxed in r²SCAN+rVV10 by our DFT code.", "cubic_cell_side_angstrom": 14.613, "positions_angstrom": {"Ge": [[2.68, 12.14, 14.13], [11.62, 1.06, 10.61], [1.0, 12.97, 5.64], [4.67, 13.24, 8.25], [5.24, 5.41, 6.72], [8.67, 4.58, 7.46], [1.6, 4.84, 13.35], [6.38, 1.87, 14.45], [12.82, 11.19, 5.24], [12.6, 2.64, 2.54], [1.9, 4.83, 7.11], [3.39, 7.65, 0.19], [6.55, 7.15, 8.67], [10.13, 0.74, 4.29], [10.34, 2.15, 7.61], [13.49, 3.98, 11.6], [0.73, 6.66, 10.04], [10.93, 12.92, 11.85], [10.04, 11.99, 4.88], [9.57, 1.92, 0.97], [4.08, 14.55, 1.78], [5.65, 10.26, 0.39], [6.74, 10.53, 8.76], [7.63, 4.8, 0.21], [4.49, 14.04, 4.65], [13.83, 5.38, 2.76]], "S": [[9.53, 3.76, 14.35], [4.45, 0.81, 14.4], [12.24, 1.35, 8.48], [12.48, 8.6, 9.86], [11.2, 10.26, 4.02], [4.83, 11.85, 13.65], [10.78, 6.95, 13.13], [6.28, 3.47, 1.4], [11.54, 12.61, 6.42], [9.72, 13.44, 3.21], [5.68, 7.6, 6.66], [3.09, 12.36, 5.08], [3.44, 8.24, 2.33], [3.46, 4.9, 5.5], [14.27, 12.34, 3.97], [6.38, 8.79, 10.15], [11.85, 10.44, 9.34], [11.71, 4.7, 2.62], [8.74, 2.91, 8.98], [5.64, 13.29, 2.83], [10.43, 10.95, 10.77], [4.82, 11.06, 7.76]], "Se": [[0.26, 3.27, 2.32], [7.82, 10.79, 1.26], [2.01, 12.14, 10.48], [8.86, 6.65, 8.58], [2.69, 1.49, 6.7], [3.68, 1.4, 3.58], [0.57, 2.33, 11.27], [7.85, 11.43, 5.51], [6.42, 5.08, 12.77], [14.38, 6.3, 4.86], [2.94, 5.35, 0.61], [5.75, 13.67, 10.29], [1.78, 2.47, 13.26], [2.42, 13.83, 8.87], [1.88, 13.52, 12.38], [8.95, 2.45, 3.2], [11.34, 3.09, 11.76], [12.41, 1.35, 4.54], [8.08, 0.26, 0.14], [0.44, 11.65, 7.58], [8.77, 7.61, 13.72], [11.83, 1.25, 0.77], [4.34, 10.28, 2.39], [14.12, 9.74, 6.54], [2.53, 5.86, 11.41], [9.64, 10.51, 14.37], [14.6, 8.83, 10.71], [2.24, 2.91, 8.51], [8.3, 6.79, 1.28], [7.69, 12.41, 9.84], [1.8, 8.6, 13.28], [2.02, 13.49, 1.37], [1.16, 10.38, 0.04], [0.62, 0.72, 5.81], [6.6, 2.8, 12.26], [5.34, 5.13, 9.1], [10.83, 12.57, 14.2], [8.37, 9.82, 7.16], [7.03, 4.21, 5.77], [9.52, 0.09, 11.04], [13.03, 13.97, 11.49], [13.9, 5.31, 13.5], [14.46, 7.41, 1.65], [12.46, 8.57, 1.23], [13.5, 5.25, 9.6], [1.91, 7.03, 8.02], [12.19, 8.61, 13.52], [5.74, 14.59, 6.58], [9.15, 0.49, 6.41], [10.7, 4.11, 6.35], [5.51, 8.18, 13.86], [14.43, 4.33, 6.15]]}}, "density": {"method": "The volume that VASP's r²SCAN+rVV10 gave after the learned potential's quench.", "known_error": "It was about 4% under the measured density in 32 chalcogenide glasses and films.", "g_per_cm3": 3.57}, "thermal_conductivity": {"method": "Calculated by the harmonic theory of Allen and Feldman, in r²SCAN+rVV10 without spin, by our plane-wave PAW DFT code. That relaxed the cell's atoms again at its volume, to 0.003 eV/Å, and found its force constants by perturbation theory, at 300 eV and Γ. They were interpolated to 4×4×4 wavevectors, with the long-ranged forces of the Born charges. A mode's diffusivity sums its couplings to the others by the heat flux, and we gave that sum's delta function a Gaussian's standard deviation of 0.46 meV, which is four spacings of the lower half of the modes. The modes have Bose–Einstein statistics, and the structure is frozen at every temperature. Anharmonicity, the long free paths of sound waves, any electrons' heat and a film's interfaces are left out.", "known_error": "It usually reads low, and it failed its check on changes. For about 35 chalcogenide glasses and films at room temperature, it gave a median of about 0.75 of the measured value, and 0.6 to 1.15 for eight in ten. Most bulk selenides read about 0.7, as did Ge₂Sb₂Te₅, the best-measured film, while one laboratory's films and two Te-rich glasses mostly read high. It followed the changes among bulk Ge–Ga–Se glasses, but among like tellurides it did worse than assuming none. Other temperatures are unchecked, and many such glasses soften or crystallise below 600 K.", "at_300_k_w_per_m_k": 0.13, "along_x_y_and_z_at_300_k_w_per_m_k": [0.137, 0.144, 0.107], "by_temperature_w_per_m_k": {"100 K": 0.116, "150 K": 0.123, "200 K": 0.126, "250 K": 0.128, "300 K": 0.13, "400 K": 0.131, "500 K": 0.131, "600 K": 0.132}}, "dielectric_response": {"method": "Perturbation theory in r²SCAN+rVV10 by our DFT code, on one shifted k-point, with the ions' part from the harmonic modes at Γ. One soft mode can dominate that part in a cell.", "known_error": "These weren't checked against measurements, and defect levels in a quenched cell's gap can inflate them. In 99 chalcogenide cells the electronic constant was a median 6% above that of a method in VASP, and the static one 9%.", "electronic_dielectric_constant": 5.27, "static_dielectric_constant": 6.84, "mean_born_charges_e": {"Ge": 2.36, "S": -1.16, "Se": -0.69}}, "run_times": ["r²SCAN+rVV10 relaxation, perturbation theory with a field and Allen–Feldman sums in our DFT code (100 atoms): 962 s on 16 vCPUs (AMD EPYC)."]}